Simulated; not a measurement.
{"formula": "Ni3ZnSi2", "space_group": "P6/mmm", "property": "relaxed structure and formation energy", "method": {"name": "r²SCAN", "program": "dft", "known_error": "On alloys and other crystals with few anions or none in our tests, it missed measured formation enthalpies by 0.05 eV per atom and volumes by 1.5% on average. Its competing phases and elements may have used any of our builds. Put on one zero, their energies agreed within 0.13 meV per atom in nine of ten, but about one magnetic run in fifty ended in another state."}, "notes": ["A learned potential took the relaxation's first steps, and DFT finished it. No distortion of lower symmetry was looked for, except any that an order of spins or orbitals brings, so the crystal may be unstable against one.", "The hull is built from a list of measured and predicted phases of these elements, in the same method. Most of those were relaxed by a learned potential and then loosely by DFT, which in a few left the potential's cell as it was.", "In our tests the cohesive energies of 22 transition metals missed by 0.4 eV per atom on average, and a compound carries its elements' errors in proportion.", "The states at the Fermi level are averaged over about 0.1 eV.", "The formation energy is relative to ferromagnetic fcc Ni, hcp Zn and diamond Si."], "structure": {"cell": {"a": 4.917, "c": 3.685}, "sites": [["Ni", "3f", 0.5, 0, 0], ["Zn", "1a", 0, 0, 0], ["Si", "2d", "1/3", "2/3", 0.5]], "relaxed_in": "r²SCAN", "before_relaxation": {"source": "a calculated one from the Alexandria database", "space_group": "P6/mmm", "cell": {"a": 4.971, "c": 3.72}, "sites": [["Ni", "3f", 0.5, 0, 0], ["Zn", "1a", 0, 0, 0], ["Si", "2d", "1/3", "2/3", 0.5]]}}, "values": {"formation_energy_eV_per_atom": -0.413, "energy_above_hull_meV_per_atom": 31, "cohesive_energy_eV_per_atom": 4.54, "band_gap_eV": 0.0, "states_at_fermi_level_per_eV_per_atom": 0.48, "unenhanced_sommerfeld_coefficient_mJ_per_K2_per_mol_of_atoms": 1.13, "density_g_per_cm3": 6.41, "volume_Å3_per_atom": 12.86, "magnetic_order": "none", "dimensions_of_bonding": 3, "is_polar": false, "nearest_neighbours_Å": {"Ni–Si": 2.33, "Ni–Zn": 2.46}, "neighbours": {"Ni": "4 Si at 2.33 Å, 4 Ni at 2.46 Å and 2 Zn at 2.46 Å", "Zn": "6 Ni at 2.46 Å", "Si": "6 Ni at 2.33 Å"}, "shortest_distances_of_other_pairs_Å": {"Si–Si": 2.84, "Zn–Si": 3.38, "Zn–Zn": 3.68}, "lowest_mixture_of_other_formulas": [{"formula": "Ni2Si", "space_group": "Pnma", "share_of_atoms": 0.333, "formation_energy_eV_per_atom": -0.529, "structure_is_from": "the Materials Project"}, {"formula": "NiSi", "space_group": "Pnma", "share_of_atoms": 0.333, "formation_energy_eV_per_atom": -0.475, "structure_is_from": "the Materials Project"}, {"formula": "Ni2Zn3Si", "space_group": "Fd-3m", "share_of_atoms": 0.333, "formation_energy_eV_per_atom": -0.328, "structure_is_from": "the Materials Project"}], "energy_above_that_mixture_meV_per_atom": 31}, "notes_on_the_results": {"notes": ["Another structure of this formula, one from the Materials Project in space group P1, lies 16 meV per atom below the crystal. That structure has a formation energy of −0.428 eV per atom and 11.3 Å³ per atom, and is listed with 24 atoms in its primitive cell. On its own mesh of k-points, that structure's gap is zero in r²SCAN.", "No lower state came from starting with parallel spins."]}, "run_times": {"relaxation_and_ground_state": ["The learned potential PET-OMat, first guess at the structure, which DFT may not use (6 atoms): 12 s on 4 vCPUs (AMD EPYC).", "r²SCAN single point, 5 runs (6 atoms): from 4 s (490 k-points, light settings) to 12 s (1,400 k-points) on 4 vCPUs (Intel Xeon), summing to 38 s.", "r²SCAN relaxation (6 atoms, 640 k-points, 6 steps): 9 s on 4 vCPUs (Intel Xeon).", "r²SCAN relaxation (6 atoms, 1,400 k-points, 4 steps): 7 s on 16 vCPUs (Intel Xeon).", "r²SCAN single point with band energies (6 atoms, 704 k-points, bands at 248 k-points): 17 s on 4 vCPUs (Intel Xeon).", "Together these used 6.9 vCPU-minutes."]}}